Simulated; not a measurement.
{"formula": "Ti5TaCo4", "space_group": "P4/mmm", "property": "relaxed structure and formation energy", "method": {"name": "r²SCAN", "program": "dft", "known_error": "On magnetic metals in our tests, it missed measured formation enthalpies by 0.08 eV per atom and volumes by 2% on average. Its competing phases and elements may have used any of our builds. Put on one zero, their energies agreed within 0.13 meV per atom in nine of ten, but about one magnetic run in fifty ended in another state."}, "notes": ["A learned potential took the relaxation's first steps, and DFT finished it. No distortion of lower symmetry was looked for, except any that an order of spins or orbitals brings, so the crystal may be unstable against one.", "The values with spin–orbit coupling rest on a further run, with no atom moved and the spins started along c. All the others leave it out.", "The hull is built from a list of measured and predicted phases of these elements, in the same method. Most of those were relaxed by a learned potential and then loosely by DFT, which in a few left the potential's cell as it was.", "In our tests the cohesive energies of 22 transition metals missed by 0.4 eV per atom on average, and a compound carries its elements' errors in proportion.", "The states at the Fermi level are averaged over about 0.1 eV.", "A label such as Ti1 counts that element's sites, in the structure's order.", "The formation energy is relative to ω-Ti (lower in r²SCAN than its usual form), bcc Ta and ferromagnetic fcc Co (lower in r²SCAN than its usual form).", "Our list of phases has no other structure of this formula, so none was compared.", "r²SCAN puts the magnetic metals Cr, Fe and Co too low in energy beside many of their compounds, so one that has been made can seem unstable, most of all where that element is among its competing phases. In our tests, the formation energies of CoSb, Co₂P, Zr₂Co, HfCo₂, FeGe, FeSi and Cr₃Si lay about 0.1 to 0.2 eV per atom above measured ones, but those of Pt's alloys with Cr or Fe (CrPt₃, FePt, FePt₃ and Fe₃Pt) lay about as far below.", "r²SCAN can give a metal moments that are too large, or that the real one lacks, and can choose the wrong order."], "caution": "Some of these results are doubtful; see the notes after them.", "structure": {"cell": {"a": 2.986, "c": 15.916}, "sites": [["Ti", "1a", 0, 0, 0], ["Ti", "2g", 0, 0, 0.1879], ["Ti", "2g", 0, 0, 0.3766], ["Ta", "1d", 0.5, 0.5, 0.5], ["Co", "2h", 0.5, 0.5, 0.0937], ["Co", "2h", 0.5, 0.5, 0.282]], "relaxed_in": "r²SCAN", "before_relaxation": {"source": "a calculated one from the Alexandria database", "space_group": "P4/mmm", "cell": {"a": 2.988, "c": 15.753}, "sites": [["Ti", "1a", 0, 0, 0], ["Ti", "2g", 0, 0, 0.1888], ["Ti", "2g", 0, 0, 0.3764], ["Ta", "1d", 0.5, 0.5, 0.5], ["Co", "2h", 0.5, 0.5, 0.0954], ["Co", "2h", 0.5, 0.5, 0.2813]]}}, "values": {"formation_energy_eV_per_atom": -0.31, "energy_above_hull_meV_per_atom": 17, "cohesive_energy_eV_per_atom": 5.34, "band_gap_eV": 0.0, "states_at_fermi_level_per_eV_per_atom": 0.68, "unenhanced_sommerfeld_coefficient_mJ_per_K2_per_mol_of_atoms": 1.6, "density_g_per_cm3": 7.68, "volume_Å3_per_atom": 14.19, "magnetic_order": "ferromagnetic", "kind_of_order_is_decided_in_this_method": false, "net_moment_μB_per_formula_unit": 3.33, "formation_energy_with_spin_orbit_eV_per_atom": -0.313, "band_gap_with_spin_orbit_eV": 0.0, "states_at_fermi_level_with_spin_orbit_per_eV_per_atom": 0.69, "dimensions_of_bonding": 3, "is_polar": false, "nearest_neighbours_Å": {"Ti–Co": 2.58, "Ti–Ta": 2.88}, "neighbours": {"Ti1": "8 Co at 2.58 Å and 6 Ti at 2.99 Å", "Ti2": "8 Co at 2.59 Å and 6 Ti (5 at 2.99 and 1 at 3.00 Å)", "Ti3": "4 Co at 2.59 Å, 4 Ta at 2.88 Å and 5 Ti (4 at 2.99 and 1 at 3.00 Å)", "Ta": "8 Ti at 2.88 Å and 4 Ta at 2.99 Å [cuboctahedron]", "Co1": "8 Ti (4 at 2.58 and 4 at 2.59 Å) and 6 Co (1 at 2.98, 4 at 2.99 and 1 at 3.00 Å)", "Co2": "8 Ti at 2.59 Å and 5 Co (4 at 2.99 and 1 at 3.00 Å)"}, "shortest_distances_of_other_pairs_Å": {"Ta–Co": 3.47}, "lowest_mixture_of_other_formulas": [{"formula": "TiCo", "space_group": "Pm-3m", "share_of_atoms": 0.8, "formation_energy_eV_per_atom": -0.408, "structure_is_from": "the Materials Project"}, {"formula": "Ta", "space_group": "P-42_1m", "share_of_atoms": 0.1, "formation_energy_eV_per_atom": -0.01, "lies_below_the_elements_reference": true, "structure_is_from": "the Materials Project"}, {"formula": "Ti", "share_of_atoms": 0.1}], "energy_above_that_mixture_meV_per_atom": 17}, "notes_on_the_results": {"notes": ["The relaxed crystal is itself among the listed phases, one from Alexandria.", "The magnetic order is undecided, since the lowest states are too close to rank with confidence."]}, "run_times": {"relaxation_and_ground_state": ["The learned potential PET-OMat, first guess at the structure, which DFT may not use (10 atoms): 8 s on 4 vCPUs (AMD EPYC).", "r²SCAN single point, 25 runs: from 7 s (10 atoms, 64 k-points, spin-polarised) to 2.1 min (20 atoms, 200 k-points, spin-polarised, light settings) on 4 vCPUs, summing to 16 min.", "r²SCAN single point, 8 runs (spin-polarised): from 21 s (20 atoms, 200 k-points, light settings) to 2.2 min (40 atoms, 156 k-points) on 16 vCPUs, summing to 5.7 min.", "r²SCAN single point, 2 runs (spin-polarised, light settings): 3 s (20 atoms, 196 k-points) and 5 s (40 atoms, 128 k-points) on one H100 GPU.", "r²SCAN relaxation (10 atoms, 324 k-points, spin-polarised, 6 steps): 23 s on 4 vCPUs (AMD EPYC 9R45).", "r²SCAN relaxation (40 atoms, 84 k-points, spin-polarised, 5 steps): 1.9 min on 16 vCPUs (AMD EPYC).", "r²SCAN relaxation (20 atoms, 338 k-points, spin-polarised, 5 steps): 5 s on one H100 GPU.", "r²SCAN single point with band energies (10 atoms, 676 k-points, bands at 169 k-points, spin-polarised): 23 s on 16 vCPUs (AMD EPYC).", "r²SCAN single point with density of states (10 atoms, 162 k-points, 1,296-point k-mesh for the density of states, spin-polarised): 28 s on 4 vCPUs (AMD EPYC).", "r²SCAN+SOC single point with density of states (10 atoms, 162 k-points, 1,296-point k-mesh for the density of states): 14 s on one H100 GPU.", "Together these used 3.3 vCPU-hours and 27 s of an H100."]}}